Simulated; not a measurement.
{"formula": "Mg2PSe", "space_group": "R3m", "property": "refractive index and optical absorption", "method": {"name": "r²SCAN by independent particles, moved to HSE06's gap, without excitons, local fields, phonons or spin–orbit coupling", "program": "dft", "known_error": "In our tests on 54 crystals with direct gaps over 1.2 eV, it missed the refractive index measured below the gap by 3% on average, while Abbe numbers were about a quarter too high, and absorption near the edge was often only half the measured."}, "notes": ["Local fields, which are strong in a molecule or a molecular ion, would lower the index most along its bonds, and can halve the birefringence.", "The onsets share the error of HSE06's gap. In our tests on 150 semiconductors to which it gave 1 to 4 eV, HSE06 missed the measured gap by 0.3 eV on average, and was up to about 1 eV too narrow in ionic ones.", "Coordinates of k are in the reciprocal axes of the conventional cell."], "caution": "Some of these results are doubtful; see the notes after them.", "structure": {"cell": {"a": 3.98, "c": 34.365}, "sites": [["Mg", "3a", 0, 0, 0], ["Mg", "3a", 0, 0, 0.0933], ["Mg", "3a", 0, 0, 0.2423], ["Mg", "3a", 0, 0, 0.501], ["P", "3a", 0, 0, 0.8], ["P", "3a", 0, 0, 0.8686], ["Se", "3a", 0, 0, 0.3796], ["Se", "3a", 0, 0, 0.6218]], "relaxed_in": "r²SCAN", "starting_structure": "a calculated one from the Alexandria database"}, "values": {"refractive_index_at_long_wavelengths": 2.68, "electronic_permittivity": 7.19, "refractive_index_at_589_nm": 2.91, "refractive_index_at_589_nm_by_polarisation": {"across c": 2.77, "along c": 3.16}, "birefringence_at_long_wavelengths": 0.284, "birefringence_at_589_nm": 0.394, "abbe_number": null, "onset_of_direct_absorption_at_1_per_μm_eV": 2.38, "onset_above_band_gap_eV": 1.25, "onset_of_direct_absorption_at_10_per_μm_eV": 3.35, "direct_absorption_at_589_nm_per_μm": 0.48, "efficiency_of_an_ideal_solar_cell_0.5_μm_thick_by_direct_absorption_percent": 8.5}, "ground_state": {"method": "r²SCAN", "program": "dft", "energy_above_hull_meV_per_atom": 93, "magnetic_order": "none"}, "notes_on_the_results": {"notes": ["Every transition is moved up by 0.29 eV, which makes the least direct gap 1.13 eV, as in HSE06. That is also its band gap.", "The transition across r²SCAN's least direct gap, at the zone-boundary point k = (0, 0, 1.5), is weak: its Kane energy 2|p|²/m is 0.04 eV, as a mean over polarisations (0.06 across c and 0.00 along c). That is summed over the 2 transitions within about 0.03 eV of the lowest. The first transition at that point whose mean Kane energy is 1 eV or more lies 1.61 eV higher.", "Direct absorption that is under 1 per μm, but can still matter in a thick piece, begins at the least direct gap of 1.13 eV.", "Some polarisation reaches 1 per μm at 2.36 eV, and at 2.46 eV all of them do, a spread of 0.10 eV. By axis, it is first reached at 2.36 eV across c and 2.46 eV along c.", "Up to 8 eV, the mean ε₂, smoothed by 0.1 eV, has a peak of 17 at 5.4 eV.", "Light of 589 nm lies above the direct gap, so the index there is the real part of a complex one, which we haven't tested and which can change fast with the wavelength. The mean index rises by 0.1838 from 656 to 486 nm, for an Abbe number of 10.4, which doesn't count, since the crystal absorbs at or near those wavelengths.", "Sunlight (AM1.5G) offers 43.4 mA/cm² above the band gap of 1.13 eV, of which a film 500 nm thick on a mirror, with no reflection at its front, absorbs 11.5. With only the radiative loss of a perfect absorber with that gap, a film's efficiency would be 8.5%.", "The remaining notes are on the crystal's structure and ground state.", "At its size, the gap in r²SCAN is typically 20 to 40% too narrow, by our tests, and can be under half the real one."]}, "run_times": {"this_property": ["HSE06 single point with band energies (8 atoms, 98 k-points, bands at 2 k-points): 23 s on 16 vCPUs (AMD EPYC).", "r²SCAN single point with independent-particle optics (8 atoms, 196 k-points, 72 bands, k·p interpolation between the k-points): 22 s on 4 vCPUs (AMD EPYC).", "r²SCAN single point with independent-particle optics (8 atoms, 196 k-points, 1 k-point for the optics, 12 empty bands): 8 s on 4 vCPUs (AMD EPYC).", "Together these used 8.1 vCPU-minutes."]}}